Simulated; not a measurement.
{"formula": "CeNiPaS4", "space_group": "P-1", "property": "relaxed structure and formation energy", "method": {"name": "r²SCAN", "program": "dft", "known_error": "On compounds of Pa to Cm in our tests, with or without rVV10, it missed over 50 measured formation enthalpies by 0.07 to 0.08 eV per atom and 147 volumes by 2.2% on average. Its competing phases and elements may have used any of our builds. Put on one zero, their energies agreed within 0.13 meV per atom in nine of ten, but about one magnetic run in fifty ended in another state."}, "notes": ["A learned potential took the relaxation's first steps, and DFT finished it. No distortion of lower symmetry was looked for, except any that an order of spins or orbitals brings, so the crystal may be unstable against one.", "The values with spin–orbit coupling rest on a further run, with no atom moved and the spins started along c. All the others leave it out. With Pa to Cm we haven't tested the coupling's effect on the formation energy against measurement, and it can differ much between functionals and between programs.", "The hull is built from a list of measured and predicted phases of these elements, in the same method. Most of those were relaxed by a learned potential and then loosely by DFT, which in a few left the potential's cell as it was.", "In our tests the cohesive energies of 22 transition metals missed by 0.4 eV per atom on average, and a compound carries its elements' errors in proportion.", "In our tests the cohesive energies of Th to Cm missed by up to 1 eV per atom.", "A label such as S1 counts that element's sites, in the structure's order.", "Our list of phases has no other structure of this formula, so none was compared.", "Few compounds of Pa have been made, so a missing competing phase is likelier than usual.", "r²SCAN leaves the 4f electron of trivalent Ce at the Fermi level, which can make an insulator a metal. A partly filled 4f shell has several states in r²SCAN, and a calculation can end in one that is up to 0.1 eV per atom above the lowest.", "Protactinium has no stable isotope, so this crystal is radioactive.", "Its two gaps alone don't show whether spin–orbit coupling has inverted the bands.", "Beside the open 4f shell of trivalent Ce, Eu or Yb, the gap in r²SCAN usually opens at the 4f levels, and was 4 to 8 times too narrow in our tests on five oxides.", "r²SCAN can choose the wrong magnetic order, or give one to a crystal that really has none.", "The moment on Ce is the spin alone, without the orbital moment, which opposes the spin and is usually larger."], "caution": "Some of these results are doubtful; see the notes after them.", "structure": {"cell": {"a": 6.317, "b": 6.513, "c": 7.678, "alpha": 90.68, "beta": 106.82, "gamma": 99}, "sites": [["Ce", "2i", 0.2293, 0.2912, 0.0535], ["Ni", "2i", 0.2419, 0.7274, 0.3251], ["Pa", "2i", 0.2273, 0.3048, 0.555], ["S", "2i", 0.0318, 0.9819, 0.276], ["S", "2i", 0.0339, 0.5352, 0.7494], ["S", "2i", 0.4531, 0.7145, 0.606], ["S", "2i", 0.4559, 0.7308, 0.1375]], "relaxed_in": "r²SCAN", "before_relaxation": {"source": "a calculated one from the Alexandria database", "space_group": "P2_1/m", "cell": {"a": 6.304, "b": 5.957, "c": 7.647, "beta": 106.97}, "sites": [["Ce", "2e", 0.2468, 0.25, 0.0608], ["Ni", "2e", 0.7633, 0.25, 0.6802], ["Pa", "2e", 0.2409, 0.25, 0.5576], ["S", "2e", 0.5691, 0.25, 0.3937], ["S", "2e", 0.5689, 0.25, 0.8802], ["S", "4f", 0.0187, 0.5117, 0.7461]]}}, "values": {"formation_energy_eV_per_atom": -1.753, "energy_above_hull_meV_per_atom": 47, "cohesive_energy_eV_per_atom": 5.58, "band_gap_eV": 0.07, "gap_is_direct": false, "least_direct_gap_eV": 0.08, "density_g_per_cm3": 6.22, "volume_Å3_per_atom": 21.3, "magnetic_order": "ferromagnetic", "kind_of_order_is_decided_in_this_method": false, "net_moment_μB_per_formula_unit": 1.0, "formation_energy_with_spin_orbit_eV_per_atom": -1.756, "band_gap_with_spin_orbit_eV": 0.07, "dimensions_of_bonding": 3, "is_polar": false, "nearest_neighbours_Å": {"Ni–S": 2.18, "Pa–S": 2.66, "Ce–S": 2.8}, "neighbours": {"Ce": "7 S at 2.80 to 3.01 Å", "Ni": "4 S at 2.18 to 2.25 Å and 3 Pa (1 at 3.25, 1 at 3.29 and 1 at 3.33 Å) [NiS₄ tetrahedron, angles 97 to 116°]", "Pa": "7 S at 2.66 to 2.86 Å and 3 Ni (1 at 3.25, 1 at 3.29 and 1 at 3.33 Å)", "S1 and S2": "1 Ni at 2.18 to 2.25 Å, 2 Pa at 2.75 to 2.86 Å and 2 Ce at 2.89 to 3.01 Å", "S3": "1 Ni at 2.19 Å, 2 Pa at 2.67 and 2.79 Å and 1 Ce at 2.80 Å", "S4": "1 Ni at 2.24 Å, 1 Pa at 2.66 Å and 2 Ce at 2.81 and 2.97 Å"}, "shortest_distances_of_other_pairs_Å": {"Ce–Ni": 3.48, "Ce–Pa": 3.83}, "lowest_mixture_of_other_formulas": [{"formula": "Ce2PaS5", "space_group": "Pnma", "share_of_atoms": 0.571, "formation_energy_eV_per_atom": -2.277, "structure_is_by_analogy": true}, {"formula": "Ni3Pa6S14", "space_group": "P3", "share_of_atoms": 0.274, "formation_energy_eV_per_atom": -1.632, "structure_is_from": "Alexandria"}, {"formula": "Ni3S2", "space_group": "R32", "share_of_atoms": 0.119, "formation_energy_eV_per_atom": -0.432, "structure_is_from": "the Materials Project"}, {"formula": "Ni", "share_of_atoms": 0.036}], "energy_above_that_mixture_meV_per_atom": 47}, "notes_on_the_results": {"notes": ["The crystal's relaxation began in space group P2_1/m with 14 atoms in the primitive cell, and didn't keep that symmetry.", "Through its 7 S, Ce shares faces with 2 Pa, edges with 3 Ce, 2 Ni and 1 Pa, and corners with 3 Ni and 4 Pa. Through its 4 S, Ni shares edges with 2 Ce and 3 Pa, and corners with 3 Ce and 1 Pa. Through its 7 S, Pa shares faces with 2 Ce, edges with 1 Ce, 3 Ni and 3 Pa, and corners with 4 Ce and 1 Ni.", "The formation energy is relative to fcc Ce, ferromagnetic fcc Ni, tetragonal Pa and orthorhombic S₈.", "The magnetic order is undecided, since the lowest states are too close to rank with confidence.", "The band gap is indirect, from a point near k = (0.18, 0.01, −0.45) to Γ. Both edges of the gap belong to the majority spin. The least direct gap within one spin lies at Γ. Here k is in the reciprocal axes of the conventional cell."]}, "run_times": {"relaxation_and_ground_state": ["The learned potential PET-OMat, first guess at the structure, which DFT may not use (14 atoms): 8 s on 4 vCPUs (Intel Xeon).", "r²SCAN single point (14 atoms, 36 k-points, spin-polarised): 89 s on 4 vCPUs (Intel Xeon).", "r²SCAN single point, 31 runs (spin-polarised): from 45 s (14 atoms, 160 k-points, light settings) to 10 min (28 atoms, 72 k-points, light settings) on 16 vCPUs (Intel Xeon), summing to 71 min.", "r²SCAN relaxation, 4 runs (spin-polarised): from 2.8 min (28 atoms, 60 k-points, 2 steps) to 12 min (28 atoms, 60 k-points, 10 steps) on 16 vCPUs (Intel Xeon), summing to 29 min.", "r²SCAN single point, 12 runs: from 9 s (14 atoms, 160 k-points, light settings) to 4.3 min (28 atoms, 75 k-points, spin-polarised, light settings) on 16 vCPUs, summing to 22 min.", "r²SCAN relaxation, 3 runs (28 atoms, spin-polarised): from 92 s (40 k-points, 2 steps) to 10 min (168 k-points, 6 steps) on 16 vCPUs (Intel Xeon), summing to 18 min.", "r²SCAN single point with band energies, 3 runs (14 atoms, spin-polarised): from 45 s (96 k-points, bands at 22 k-points) to 3.3 min (320 k-points, bands at 429 k-points) on 16 vCPUs (Intel Xeon), summing to 5.4 min.", "r²SCAN+SOC single point with band energies, 2 runs (14 atoms, 96 k-points): 94 s (bands at 22 k-points) and 2.7 min (with a search for the band edges over many further k-points) on 16 vCPUs (Intel Xeon).", "Together these used 40 vCPU-hours."]}}